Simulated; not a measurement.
{"formula": "V6W3Ru", "space_group": "P2_1/m", "property": "electric field gradients and quadrupole couplings", "method": {"name": "r²SCAN", "program": "dft", "known_error": "In our tests on 74 crystals, 83 quadrupole couplings of various elements lay typically 10% from the measured ones, and within 25% four times in five, though small ones can be far off."}, "notes": ["The gradients are for atoms at rest. Vzz is the tensor's principal value of largest size. A coupling is the size of eQVzz/h, for the isotope's tabulated quadrupole moment Q (Stone, IAEA, INDC(NDS)-0833, 2021). A site's number counts its element's sites in the structure's order.", "Spin–orbit coupling is left out, which can move the gradients at and beside W. In our tests it moved some heavy elements' by next to nothing, and Bi's in Bi₂Se₃ by over half.", "We haven't compared a gradient at W1, W2 and W3 with measurement, so the known error doesn't cover it."], "caution": "Some of these results are doubtful; see the notes after them.", "values": {"sites": {"V1": {"Vzz_1e21_V_per_m2": -0.99, "asymmetry": 0.81, "Vzz_axis": "towards a neighbouring W", "isotope": "51V", "quadrupole_coupling_size_MHz": 1.25, "highest_NQR_line_MHz": 0.249}, "V2": {"Vzz_1e21_V_per_m2": -1.42, "asymmetry": 0.06, "Vzz_axis": "at 55° to its shortest bond (to V)", "isotope": "51V", "quadrupole_coupling_size_MHz": 1.79, "highest_NQR_line_MHz": 0.383}, "V3": {"Vzz_1e21_V_per_m2": -0.15, "asymmetry": 0.18, "Vzz_axis": "along its bonds to Ru and W", "isotope": "51V", "quadrupole_coupling_size_MHz": 0.194, "highest_NQR_line_MHz": 0.041}, "V4": {"Vzz_1e21_V_per_m2": 0.58, "asymmetry": 0.15, "Vzz_axis": "at 84° to its shortest bond (to W)", "isotope": "51V", "quadrupole_coupling_size_MHz": 0.725, "highest_NQR_line_MHz": 0.155}, "V5": {"Vzz_1e21_V_per_m2": -0.79, "asymmetry": 0.46, "Vzz_axis": "towards a neighbouring W", "isotope": "51V", "quadrupole_coupling_size_MHz": 0.989, "highest_NQR_line_MHz": 0.207}, "V6": {"Vzz_1e21_V_per_m2": -0.2, "asymmetry": 0.2, "Vzz_axis": "at 84° to its shortest bond (to V)", "isotope": "51V", "quadrupole_coupling_size_MHz": 0.25, "highest_NQR_line_MHz": 0.053}, "W1": {"Vzz_1e21_V_per_m2": 6.76, "asymmetry": 0.15}, "W2": {"Vzz_1e21_V_per_m2": 6.21, "asymmetry": 0.22}, "W3": {"Vzz_1e21_V_per_m2": -1.87, "asymmetry": 0.02}, "Ru": {"Vzz_1e21_V_per_m2": -2.17, "asymmetry": 0.3, "isotope": "101Ru", "quadrupole_coupling_size_MHz": 24.1, "highest_NQR_line_MHz": 7.11}}}, "structure": {"cell": {"a": 7.423, "b": 4.303, "c": 9.083, "beta": 105.77}, "sites": [["V", "2e", 0.0483, 0.25, 0.3978], ["V", "2e", 0.149, 0.25, 0.7014], ["V", "2e", 0.2456, 0.25, 0.9986], ["V", "2e", 0.4495, 0.25, 0.6019], ["V", "2e", 0.653, 0.25, 0.198], ["V", "2e", 0.854, 0.25, 0.8024], ["W", "2e", 0.3489, 0.25, 0.2993], ["W", "2e", 0.5484, 0.25, 0.8991], ["W", "2e", 0.7543, 0.25, 0.4995], ["Ru", "2e", 0.9496, 0.25, 0.0999]], "relaxed_in": "r²SCAN", "starting_structure": "a calculated one from the Alexandria database"}, "ground_state": {"method": "r²SCAN", "program": "dft", "energy_above_hull_meV_per_atom": 20, "magnetic_order": "none"}, "notes_on_the_results": {"notes": ["At V3, a coarser mesh of k-points changes the gradient by 22%.", "At V4, a coarser mesh of k-points changes the gradient by 8%.", "At V5, a coarser mesh of k-points changes the gradient by 5%.", "At V6, a coarser mesh of k-points changes the gradient by 12%.", "By Löwdin's projections, V1's d orbitals hold 3.98 electrons, and dxy + dx²−y² − (dxz + dyz)/2 − dz² is −0.09, with z along the axis of Vzz; V2's d orbitals hold 3.97 electrons, and dxy + dx²−y² − (dxz + dyz)/2 − dz² is 0.00, with z along the axis of Vzz; V5's d orbitals hold 3.97 electrons, and dxy + dx²−y² − (dxz + dyz)/2 − dz² is −0.05, with z along the axis of Vzz. These counts move charge from anions to cations, so they compare only between sites with like neighbours, and to about 0.03 electron. A positive imbalance makes Vzz more positive, but uneven p orbitals, which aren't counted, often outweigh it.", "At W1, W2, W3 and Ru, a coarser mesh of k-points may change the gradient by up to a quarter, or by 0.04 × 10²¹ V/m² where it is small.", "Where the asymmetry is near 1, Vzz's sign and axis say little."]}, "run_times": {"this_property": ["r²SCAN single point with electric field gradients, 2 runs (20 atoms): 45 s (320 k-points) and 85 s (672 k-points) on 16 vCPUs (Intel Xeon).", "r²SCAN single point (20 atoms, 320 k-points): 54 s on 16 vCPUs (Intel Xeon).", "Together these used 49 vCPU-minutes."]}}